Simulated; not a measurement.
{"material": "amorphous SiO₂/largely crystalline HfO₂ with an oxide layer of 75% Sc and 25% Ba", "family": "dipole layers between amorphous silica and largely crystalline hafnia", "design": {"dopant": "Ba", "codopant": "Sc", "share": 75}, "added_cations_1e14_per_cm2": {"Ba": 1.81, "Sc": 5.44}, "method": "Learned potentials made this structure. NEP89 quenched the two films, and PET-MAD relaxed them, and then, with every mass set to 25 u, melted the middle of the stack at 5000 K, held it at 3200 K for 4.5 ps, cooled it to 1400 K in 9 ps and then to 100 K, and relaxed it. r²SCAN at 500 eV (PAW, Γ point, dipole correction) then relaxed it for up to 12 steps, towards 0.12 eV/Å. Atoms tagged 0 stayed where the potentials put them, and those tagged 2 moved as one body. The undoped stacks' and crystalline oxides' values were calculated beforehand in the DFT code, with the same PAW files. A threshold shift is the vacuum step of a blank, which is the same stack with a layer of HfO₂, less this stack's.", "check_against_measurements": "This method missed its check: for six elements, differences between mean shifts were 0.32 V off, where 0.25 was allowed and predicting no change gives 0.44. That supports a large change's direction, and not its size. The other quantities are unchecked. No measured shift was compared for Ba. Measured with Sc alone, in other stacks: −0.05 V for a whole film of its oxide, with fixed charge taken out (Adachi et al., ECS Transactions 11(4), 157, 2007).", "limits": "There is no silicon channel, gate metal or fixed charge, and the layer was put at the interface by hand. The potentials have no explicit long-range electrostatics. PET-MAD's energies favour large dipoles more than r²SCAN's do, so it probably exaggerates differences between layers. The slab's free faces can set its gap. The melt's height is fixed by an assumed volume for each oxide, which the added thickness mostly repeats.", "note": "This is one small glass. Its step scatters from glass to glass by 0.6 to 1.2 V, depending on the layer, so only the mean of many is a prediction. A state's shares are as the DFT code divides it among the atoms, and another division would give other shares.", "zero_of_the_shifts": "The blank only adds HfO₂ to HfO₂, which should shift nothing, yet its vacuum step lies 0.26 ± 0.05 V from that of the stack with no layer, for an unknown cause. So the zero of these shifts is unsure by about that much, and those from the blank were mostly more negative than the measured ones.", "threshold_shift_of_all_cells_V": {"mean": -0.555, "standard_error": 0.081, "cells": 128, "mean_from_the_stack_with_no_layer": -0.291}, "r2SCAN": {"vacuum_step_hafnia_less_silica_eV": -0.716, "slab_gap_eV": 4.346, "highest_filled_state_shares": {"O": 0.94, "Si": 0.0, "Hf": 0.02, "Sc": 0.04, "Ba": 0.0}, "lowest_empty_state_shares": {"O": 0.39, "Si": 0.0, "Hf": 0.6, "Sc": 0.0, "Ba": 0.0}, "threshold_shift_V": -0.777, "largest_force_left_eV_per_angstrom": 0.061, "dopants": {"Ba": {"effective_coordination_number": 4.63, "oxygen_bond_angstrom": 2.722, "share_of_its_oxygens_on_Si": 0.4, "share_of_its_oxygens_on_Hf": 0.6}, "Sc": {"effective_coordination_number": 5.01, "oxygen_bond_angstrom": 2.092, "share_of_its_oxygens_on_Si": 0.17, "share_of_its_oxygens_on_Hf": 0.75}}, "Si_O_Si_bridges": 47, "oxygens_on_one_Si": 3, "O_O_bonds": 0}, "HSE06_on_that_structure": {"vacuum_step_hafnia_less_silica_eV": -0.799, "slab_gap_eV": 5.356}, "structure_from_the_learned_potentials": {"cell_angstrom": [10.5, 10.5, 29.0], "elements": "O Si Si O O Si Si O O Si O O Si O O O O O Si O O O O O O O O O Si O O Si O O O Si Si O O O Si O O O Si O O Si O O Si Si Si O Si O O O O Si O O Si Si Si O Si Si O O O O Hf Hf O Hf Hf O O O Hf Hf O O O O O O O O O O Hf O O O Hf Hf Hf O O O O O O Hf O Hf O O O O O O O O O Hf Hf Hf O O O Hf O O O Hf O O Hf Hf Hf O O Hf O O Hf O O Hf O Hf Sc O Sc O O Sc O Ba Ba O O Sc O O O Sc O Sc O", "tags": "1000101111101001001100001010101011101111000010000101110001101010001001101211121122121222121222211212211122211212112222212111111212112122221111221111111111111111111", "positions_angstrom": [[0.108, 0.101, 10.098], [2.773, 7.508, 6.204], [5.548, 6.995, 7.008], [3.584, 1.217, 7.949], [3.028, 1.499, 10.676], [3.217, 6.475, 8.714], [10.498, 5.101, 10.714], [3.624, 2.094, 13.458], [4.519, 9.968, 9.871], [3.96, 9.246, 11.249], [8.275, 2.559, 9.311], [2.497, 7.604, 7.804], [3.013, 1.184, 12.303], [8.548, 8.969, 6.046], [0.393, 4.509, 6.783], [0.162, 8.963, 12.245], [6.854, 7.806, 7.52], [10.115, 5.268, 9.146], [4.09, 1.029, 9.507], [4.613, 7.895, 11.936], [9.142, 8.653, 8.617], [6.147, 5.694, 6.247], [2.276, 0.732, 5.817], [8.913, 0.657, 7.583], [1.444, 4.346, 10.966], [10.33, 0.14, 5.439], [1.421, 0.773, 12.524], [8.212, 4.478, 7.49], [0.208, 0.027, 11.723], [4.796, 1.503, 5.667], [9.235, 4.214, 11.279], [2.027, 4.667, 6.737], [2.854, 6.466, 10.289], [9.283, 0.573, 12.22], [5.363, 2.012, 9.827], [0.05, 9.358, 9.037], [5.425, 3.624, 9.661], [4.086, 10.409, 12.396], [6.871, 10.209, 12.562], [2.407, 9.023, 11.02], [6.69, 4.342, 6.947], [7.545, 0.778, 5.323], [4.416, 7.71, 6.052], [2.776, 3.269, 6.327], [7.758, 0.659, 11.631], [5.593, 3.934, 8.089], [2.401, 5.958, 5.769], [9.656, 5.201, 7.598], [9.346, 6.672, 6.987], [7.478, 2.256, 11.804], [8.824, 0.057, 6.051], [2.938, 4.973, 11.032], [1.185, 7.886, 11.411], [0.644, 8.075, 9.828], [1.202, 10.078, 6.144], [2.55, 5.073, 8.225], [4.798, 6.534, 8.368], [0.108, 6.48, 11.557], [4.023, 4.14, 10.216], [6.364, 1.635, 6.08], [6.679, 4.296, 10.459], [6.475, 1.238, 7.662], [7.982, 3.344, 10.717], [3.366, 1.736, 6.434], [7.773, 1.135, 8.646], [0.888, 9.844, 7.735], [3.667, 6.909, 12.944], [8.456, 7.984, 7.312], [6.737, 3.186, 5.835], [3.607, 5.341, 12.448], [7.635, 0.234, 10.022], [1.851, 8.677, 5.551], [4.363, 3.363, 19.47], [4.419, 2.227, 23.251], [7.897, 1.827, 17.63], [7.966, 3.199, 19.533], [1.081, 8.607, 19.485], [2.668, 1.079, 23.675], [1.216, 9.765, 17.881], [5.762, 3.807, 15.59], [2.666, 10.145, 22.148], [6.171, 10.143, 22.146], [0.671, 7.003, 18.502], [4.418, 3.48, 21.669], [4.354, 6.836, 14.392], [6.171, 8.77, 23.616], [9.669, 8.769, 23.627], [7.93, 8.732, 21.665], [9.46, 9.861, 16.363], [2.666, 6.331, 23.677], [6.114, 9.975, 20.028], [4.419, 0.756, 21.86], [9.666, 4.89, 22.152], [7.918, 6.008, 21.857], [6.17, 1.078, 23.674], [2.752, 10.005, 19.967], [7.706, 8.655, 19.547], [4.418, 7.478, 23.248], [2.328, 5.916, 18.334], [0.91, 8.732, 21.665], [7.921, 3.482, 21.668], [9.625, 4.495, 20.052], [3.154, 6.987, 16.77], [6.121, 2.162, 19.481], [0.918, 0.759, 21.859], [2.665, 4.891, 22.155], [4.417, 6.005, 21.862], [0.699, 3.226, 19.552], [6.216, 4.647, 20.035], [6.17, 3.52, 23.622], [2.588, 2.216, 19.6], [7.92, 0.759, 21.856], [9.644, 3.205, 15.642], [9.635, 9.529, 19.773], [0.917, 3.481, 21.672], [2.664, 8.771, 23.616], [6.168, 6.33, 23.675], [7.92, 2.226, 23.25], [6.168, 4.892, 22.151], [6.47, 5.865, 18.342], [4.419, 8.73, 21.665], [6.461, 8.917, 15.224], [2.905, 7.447, 19.606], [6.079, 0.839, 17.868], [7.489, 9.807, 17.937], [4.306, 1.968, 17.778], [8.103, 7.274, 18.11], [7.92, 7.478, 23.247], [0.674, 1.823, 17.91], [9.664, 3.518, 23.626], [4.602, 8.247, 16.083], [2.502, 0.857, 18.064], [0.915, 7.479, 23.249], [2.653, 4.708, 20.025], [9.665, 6.326, 23.677], [9.669, 10.14, 22.15], [9.668, 1.075, 23.677], [0.916, 6.006, 21.861], [4.412, 8.74, 19.615], [9.099, 7.571, 14.864], [4.48, 4.923, 18.079], [8.123, 8.399, 16.308], [2.668, 3.52, 23.627], [0.917, 2.225, 23.254], [1.03, 3.094, 16.242], [2.9, 4.012, 15.705], [7.777, 3.234, 16.158], [5.921, 6.707, 16.611], [9.527, 1.937, 19.719], [5.538, 10.402, 14.17], [3.853, 9.57, 14.886], [1.062, 9.052, 15.147], [8.181, 7.695, 12.679], [5.842, 1.092, 15.777], [2.349, 1.381, 16.096], [9.575, 0.48, 18.055], [4.543, 9.622, 17.74], [5.987, 7.421, 19.589], [1.129, 4.325, 17.872], [4.065, 2.364, 15.487], [7.742, 4.388, 17.844], [4.452, 5.245, 15.879], [2.118, 7.406, 12.828]]}, "structure_after_r2SCAN": {"cell_angstrom": [10.5, 10.5, 29.0], "elements": "O Si Si O O Si Si O O Si O O Si O O O O O Si O O O O O O O O O Si O O Si O O O Si Si O O O Si O O O Si O O Si O O Si Si Si O Si O O O O Si O O Si Si Si O Si Si O O O O Hf Hf O Hf Hf O O O Hf Hf O O O O O O O O O O Hf O O O Hf Hf Hf O O O O O O Hf O Hf O O O O O O O O O Hf Hf Hf O O O Hf O O O Hf O O Hf Hf Hf O O Hf O O Hf O O Hf O Hf Sc O Sc O O Sc O Ba Ba O O Sc O O O Sc O Sc O", "tags": "1000101111101001001100001010101011101111000010000101110001101010001001101211121122121222121222211212211122211212112222212111111212112122221111221111111111111111111", "positions_angstrom": [[-0.006, 0.1, 10.08], [2.773, 7.508, 6.204], [5.548, 6.995, 7.008], [3.584, 1.217, 7.949], [2.871, 1.584, 10.561], [3.217, 6.475, 8.714], [10.443, 5.131, 10.728], [3.395, 2.271, 13.302], [4.393, 10.002, 9.841], [3.8, 9.341, 11.221], [8.269, 2.554, 9.308], [2.497, 7.604, 7.804], [2.803, 1.305, 12.191], [8.548, 8.969, 6.046], [0.393, 4.509, 6.783], [0.005, 8.988, 12.231], [6.854, 7.806, 7.52], [10.115, 5.268, 9.146], [4.017, 1.073, 9.505], [4.473, 8.01, 11.903], [9.142, 8.653, 8.617], [6.147, 5.694, 6.247], [2.276, 0.732, 5.817], [8.913, 0.657, 7.583], [1.413, 4.432, 11.018], [10.33, 0.14, 5.439], [1.233, 0.886, 12.429], [8.212, 4.478, 7.49], [0.049, 0.05, 11.708], [4.796, 1.503, 5.667], [9.219, 4.183, 11.266], [2.027, 4.667, 6.737], [2.854, 6.494, 10.274], [9.114, 0.556, 12.208], [5.3, 2.032, 9.849], [0.05, 9.358, 9.037], [5.391, 3.642, 9.662], [3.921, 10.573, 12.288], [6.645, 10.297, 12.505], [2.246, 9.11, 11.074], [6.69, 4.342, 6.947], [7.545, 0.778, 5.323], [4.416, 7.71, 6.052], [2.776, 3.269, 6.327], [7.602, 0.698, 11.613], [5.593, 3.934, 8.089], [2.401, 5.958, 5.769], [9.656, 5.201, 7.598], [9.346, 6.672, 6.987], [7.379, 2.3, 11.775], [8.824, 0.057, 6.051], [2.922, 5.02, 11.042], [1.031, 7.921, 11.416], [0.635, 8.062, 9.799], [1.202, 10.078, 6.144], [2.55, 5.073, 8.225], [4.798, 6.534, 8.368], [-0.069, 6.531, 11.526], [4.001, 4.176, 10.226], [6.364, 1.635, 6.08], [6.666, 4.325, 10.419], [6.475, 1.238, 7.662], [7.953, 3.357, 10.697], [3.366, 1.736, 6.434], [7.773, 1.135, 8.646], [0.888, 9.844, 7.735], [3.524, 7.007, 12.868], [8.456, 7.984, 7.312], [6.737, 3.186, 5.835], [3.616, 5.427, 12.435], [7.55, 0.244, 10.006], [1.851, 8.677, 5.551], [3.832, 3.676, 19.28], [3.84, 2.555, 23.048], [7.386, 2.041, 17.531], [7.45, 3.454, 19.364], [0.524, 8.921, 19.269], [2.089, 1.406, 23.472], [0.662, 10.126, 17.71], [5.299, 4.056, 15.438], [2.087, 10.472, 21.944], [5.592, 10.471, 21.942], [0.189, 7.413, 18.092], [3.84, 3.808, 21.466], [4.106, 7.06, 14.337], [5.592, 9.098, 23.412], [9.09, 9.097, 23.424], [7.351, 9.06, 21.461], [8.953, 10.011, 16.254], [2.087, 6.659, 23.473], [5.533, 10.309, 19.81], [3.84, 1.083, 21.657], [9.087, 5.217, 21.948], [7.339, 6.336, 21.653], [5.591, 1.406, 23.471], [2.183, 10.311, 19.768], [7.141, 8.959, 19.366], [3.839, 7.805, 23.044], [1.812, 6.233, 18.101], [0.331, 9.059, 21.461], [7.342, 3.81, 21.464], [9.064, 4.819, 19.839], [2.683, 7.297, 16.557], [5.579, 2.473, 19.338], [0.339, 1.087, 21.655], [2.086, 5.219, 21.951], [3.838, 6.333, 21.658], [0.171, 3.577, 19.34], [5.646, 4.95, 19.857], [5.591, 3.847, 23.419], [2.051, 2.543, 19.41], [7.342, 1.086, 21.652], [9.114, 3.432, 15.47], [9.077, 9.834, 19.551], [0.338, 3.808, 21.468], [2.085, 9.099, 23.412], [5.589, 6.658, 23.471], [7.342, 2.553, 23.046], [5.589, 5.22, 21.948], [6.006, 6.148, 18.217], [3.84, 9.058, 21.461], [6.051, 9.146, 15.076], [2.32, 7.746, 19.414], [5.547, 1.096, 17.774], [6.871, 9.993, 17.704], [3.801, 2.271, 17.611], [7.644, 7.502, 18.068], [7.341, 7.805, 23.044], [0.152, 2.161, 17.706], [9.085, 3.845, 23.422], [4.194, 8.54, 15.945], [1.981, 1.191, 17.881], [0.336, 7.806, 23.045], [2.064, 5.032, 19.81], [9.086, 6.654, 23.473], [9.09, 10.467, 21.946], [9.089, 1.402, 23.473], [0.337, 6.334, 21.657], [3.837, 9.028, 19.428], [8.667, 7.679, 14.809], [3.95, 5.236, 17.901], [7.632, 8.549, 16.203], [2.089, 3.848, 23.424], [0.338, 2.552, 23.05], [0.523, 3.392, 16.029], [2.444, 4.294, 15.509], [7.249, 3.426, 16.017], [5.52, 6.995, 16.493], [9.036, 2.244, 19.554], [5.205, 10.65, 14.056], [3.471, 9.813, 14.711], [0.587, 8.922, 15.267], [7.883, 7.807, 12.576], [5.398, 1.357, 15.664], [1.864, 1.697, 15.917], [9.101, 0.768, 17.852], [3.97, 9.929, 17.57], [5.419, 7.737, 19.397], [0.598, 4.666, 17.64], [3.617, 2.621, 15.342], [7.203, 4.621, 17.673], [4.012, 5.493, 15.753], [1.95, 7.362, 12.738]]}, "run_times": ["melt and quench of 2 cells with the learned potential PET-MAD, 64 runs (163 atoms): 2,089 to 5,390 s each on 4 vCPUs (AMD EPYC, Intel Xeon).", "r²SCAN relaxation, 128 runs (163 atoms): 116 to 1,160 s each on 16 vCPUs (AMD EPYC, Intel Xeon).", "HSE06 single point, 4 runs (163 atoms): 442 to 1,558 s each on 16 vCPUs (AMD EPYC, Intel Xeon)."]}